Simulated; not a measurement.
{"formula": "MgH2", "space_group": "Pbcn", "property": "band gap", "method": {"name": "HSE06, without phonons or spin–orbit coupling, but for the values that name the coupling", "program": "dft", "known_error": "In our tests on crystals other than halides to which it gave 4 to 6 eV, HSE06 missed 14 measured band gaps by 0.4 eV on average, nearly always too narrow, and 28 edges of absorption by as much, either way."}, "notes": ["HSE06's band edges were sought on its k-mesh, at points where the ground state's bands lie at or near their edges, and where its own levels pointed to a narrower gap. So a place that symmetry doesn't fix is usually taken from those bands, and is only rough.", "Coordinates of k are in the reciprocal axes of the conventional cell."], "structure": {"cell": {"a": 4.475, "b": 5.403, "c": 4.904}, "sites": [["Mg", "4c", 0, 0.1658, 0.25], ["H", "8d", 0.228, 0.11, 0.5804]], "relaxed_in": "r²SCAN", "starting_structure": "a calculated one from the Materials Project"}, "values": {"band_gap_eV": 4.73, "gap_type": "indirect", "valence_top_at": "Γ", "conduction_bottom_at": "near k = (0.35, 0, 0)", "least_direct_gap_eV": 4.88, "least_direct_gap_at": "Γ", "band_gap_with_spin_orbit_eV": 4.73}, "ground_state": {"method": "r²SCAN", "program": "dft", "energy_above_hull_meV_per_atom": 0, "band_gap_eV": 4.29, "magnetic_order": "none"}, "notes_on_the_results": {"notes": ["Spin–orbit coupling doesn't change the gap in r²SCAN on this structure, and so is taken not to change HSE06's.", "The remaining notes are on the crystal's structure and ground state.", "The crystal's relaxation began in space group Pca2_1 with 12 atoms in the primitive cell, and ended within 0.03 Å of the higher symmetry of space group Pbcn."]}, "run_times": {"this_property": ["HSE06 single point with band energies (12 atoms, 54 k-points, bands at 6 k-points): 7 s on 16 vCPUs (AMD EPYC).", "r²SCAN+SOC single point with band energies (12 atoms, 96 k-points, with a search for the band edges over many further k-points): 5 s on 16 vCPUs (AMD EPYC).", "Together these used 3.2 vCPU-minutes.", "Of these, the runs added for a study of the band edges with spin–orbit coupling (methods run: r²SCAN+SOC) used 80 vCPU-seconds.", "A calculation may also rest on runs that weren't added for it."]}}